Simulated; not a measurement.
{"formula": "CuCd2InSe4", "space_group": "Cm", "property": "Bader charges", "method": {"name": "r²SCAN+rVV10, with Bader's analysis of the density", "program": "our DFT code", "known_error": "In our tests on over 100 crystals, our DFT code's and VASP's mean charges of an element differed by 0.01 e in the median, and by about 0.3 e at most, in perchlorates, where our DFT code's match a calculation with all the electrons."}, "notes": ["Sites are numbered by element in the order of the structure's list, and are given only where an element's atoms differ by 0.05 e or more.", "A Bader charge is not an oxidation state: in a salt it's usually smaller, and in an alloy it also counts how the atoms share the space.", "Our own script averages the atoms' charges, and gives any maximum of the density on a bond between two like atoms of a non-metal or metalloid to those atoms.", "Electrons between the atoms, as in an electride, count as an atom's unless the density has a maximum there.", "The remaining notes are on the crystal's structure and ground state.", "r²SCAN+rVV10 puts Cu's and Ag's filled d levels too high, so such a compound's gap is typically 0.6 to 1.1 eV too narrow, and can close."], "structure": {"cell": {"a": 15.598, "b": 4.194, "c": 7.246, "beta": 117.7}, "sites": [["Cu", "2a", 0, 0, 0], ["Cd", "2a", 0.2462, 0, 0.8856], ["Cd", "2a", 0.7439, 0, 0.4133], ["In", "2a", 0.4993, 0, 0.4722], ["Se", "2a", 0.0536, 0, 0.727], ["Se", "2a", 0.3108, 0, 0.2961], ["Se", "2a", 0.5544, 0, 0.1859], ["Se", "2a", 0.8244, 0, 0.8156]], "relaxed_in": "r²SCAN+rVV10", "starting_structure": "a calculated one from the Materials Project"}, "values": {"mean_charges_e": {"Cu": 0.43, "Cd": 0.78, "In": 1.12, "Se": -0.78}, "charges_of_unlike_sites_e": {"Se1": -0.78, "Se2": -0.82, "Se3": -0.74, "Se4": -0.78}, "mean_basin_volumes_Å3": {"Cu": 16.0, "Cd": 21.7, "In": 21.6, "Se": 32.2}}, "ground_state": {"method": "r²SCAN+rVV10", "program": "our DFT code", "energy_above_hull_meV_per_atom": 28, "magnetic_order": "none"}, "run_times": {"this_property": ["Our DFT code, r²SCAN+rVV10 single point with Bader charges (8 atoms, 432 k-points): 24 s on 16 vCPUs (AMD EPYC)."]}}